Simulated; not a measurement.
{"formula": "Ba4YIr3O12", "space_group": "C2/m", "property": "Mössbauer parameters", "of": {"nucleus": "193Ir"}, "method": {"name": "r²SCAN", "program": "dft", "known_error": "These runs use the DFT code's usual PAW data, as the ground state did."}, "notes": ["The hyperfine field rests on the calculated magnetic order, leaves out its orbital and dipolar parts, which can be as large, and isn't given as a value. It has hardly been tested at this nucleus, and may be several times off.", "Spin–orbit coupling is left out, which can move the gradients at and beside Ir. In our tests it moved some heavy elements' by next to nothing, and Bi's in Bi₂Se₃ by over half.", "The gradients are those of the magnetic state, whose order, uneven filling of the orbitals or slight distortion can give a site a gradient or an asymmetry that the structure's symmetry forbids.", "The gradient at Ir depends on how its open d shell is filled, which spin–orbit coupling, left out here, can change. In our tests on four salts of Fe with nearly degenerate d orbitals, the splittings were mostly 1.6 to 3 times too large.", "The remaining notes are on the crystal's structure and ground state.", "The magnetic orders were compared without spin–orbit coupling, which is strong on Ir, and can change which is lowest.", "r²SCAN can choose the wrong magnetic order, or give one to a crystal that really has none."], "caution": "The crystal's structure or ground state is in some doubt; see the notes after the results.", "values": {"sites": {"Ir1": {"isomer_shift_mm_per_s": -0.79, "quadrupole_splitting_mm_per_s": 4.43, "Vzz_1e21_V_per_m2": 28.5, "asymmetry": 0.2, "Vzz_axis": "at 50° to its shortest bond (to O)", "contact_hyperfine_field_T": null}, "Ir2": {"isomer_shift_mm_per_s": -0.4, "quadrupole_splitting_mm_per_s": -3.29, "Vzz_1e21_V_per_m2": -20.2, "asymmetry": 0.6, "Vzz_axis": "at 60° to its shortest bond (to O)", "contact_hyperfine_field_T": null}}, "mean_isomer_shift_mm_per_s": -0.53}, "structure": {"cell": {"a": 10.121, "b": 5.928, "c": 10.431, "beta": 110.66}, "sites": [["Ba", "4i", 0.1278, 0, 0.3859], ["Ba", "4i", 0.2833, 0, 0.8586], ["Y", "2a", 0, 0, 0], ["Ir", "2d", 0, 0.5, 0.5], ["Ir", "4i", 0.4217, 0, 0.2421], ["O", "4i", 0.2286, 0, 0.1189], ["O", "4i", 0.3798, 0, 0.6186], ["O", "8j", 0.0321, 0.2613, 0.8645], ["O", "8j", 0.1153, 0.2608, 0.6315]], "relaxed_in": "r²SCAN", "starting_structure": "a guess, made by putting other elements into another crystal's structure, and relaxing or resizing it with learned potentials"}, "ground_state": {"method": "r²SCAN", "program": "dft", "energy_above_hull_meV_per_atom": 0, "magnetic_order": "antiferromagnetic"}, "notes_on_the_results": {"notes": ["The parameters are for atoms at rest. Velocities are for the γ ray of 73 keV. The splitting has the sign of eQVzz, for the ground level's tabulated quadrupole moment Q of +751 mb (Stone, IAEA, INDC(NDS)-0833, 2021). A site's number counts its element's sites in the structure's order.", "At Ir1 the calculation gives a contact hyperfine field of zero.", "At Ir2 the calculation gives a contact hyperfine field of size 30.1 T.", "By Löwdin's projections in the DFT code, Ir1's d orbitals hold 7.09 electrons, and dxy + dx²−y² − (dxz + dyz)/2 − dz² is +0.46, with z along the axis of Vzz; Ir2's d orbitals hold 6.93 electrons, and dxy + dx²−y² − (dxz + dyz)/2 − dz² is −0.28, with z along the axis of Vzz. These counts move charge from anions to cations, so they compare only between sites with like neighbours, and to about 0.03 electron. A positive imbalance makes Vzz more positive, but uneven p orbitals, which aren't counted, often outweigh it.", "The isomer shift is against Ir metal, from the density at the nucleus by a straight line that is fitted to the measured shifts of 7 sites. So few sites make the known error itself unsure, and five of them are complex ions, which we calculated in salts of our own choice.", "The remaining notes are on the crystal's structure and ground state.", "Without a U, the gap in r²SCAN of a compound with moments on an open d shell can be several times too narrow.", "We don't give the band gap with spin–orbit coupling, which is in doubt."]}, "run_times": {"this_property": ["r²SCAN single point with electric field gradients (20 atoms, 720 k-points, spin-polarised): 3.1 min on 16 vCPUs (Intel Xeon).", "r²SCAN single point with electric field gradients on a coarser k-mesh as a check (20 atoms, 300 k-points, spin-polarised): 2.7 min on 16 vCPUs (Intel Xeon).", "r²SCAN single point (20 atoms, 288 k-points, spin-polarised): 2.5 min on 16 vCPUs (AMD EPYC).", "Together these used 2.2 vCPU-hours."]}}